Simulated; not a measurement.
{"formula": "SiSeS", "space_group": "Ima2", "property": "second-order optical susceptibility", "method": {"name": "r²SCAN perturbation theory to third order, for the electrons at low frequency with the ions held, on the structure from r²SCAN+rVV10", "program": "The DFT code, with our own scripts for the figures over directions", "known_error": "In our tests on 17 crystals with gaps over 1.5 eV in r²SCAN, a main entry was typically 15% from the one measured with infrared light and at worst 3 times it, in NaNO₂, and small entries were far rougher."}, "notes": ["The response has local fields but no excitons, and keeps r²SCAN's own gap, which is about 2.6 eV on its k-mesh, though a mesh can miss the band edges.", "d is half of χ⁽²⁾, in Voigt's notation with x, y and z along a, b and c. Symmetry, and Kleinman's at low frequency, gives the entries that aren't listed, and all change sign in the inverted crystal.", "A powder's d is Kurtz and Perry's root mean square over orientations, which ignores phase matching. The largest d is a size, without its sign.", "The remaining notes are on the crystal's structure and ground state.", "The gap in r²SCAN+rVV10 is typically 20 to 30% too narrow, by our tests."], "structure": {"cell": {"a": 5.67, "b": 9.736, "c": 5.747}, "sites": [["Si", "4a", 0, 0, 0], ["Se", "4b", 0.25, 0.1278, 0.2209], ["S", "4b", 0.25, 0.6118, 0.2947]], "relaxed_in": "r²SCAN+rVV10", "starting_structure": "a calculated one from the Open Quantum Materials Database"}, "values": {"powder_d_pm_per_V": 0.69, "largest_d_with_pump_and_harmonic_polarised_alike_pm_per_V": 1.12, "light_polarised_for_that_d": "at θ = 58° from z and φ = 90° from x", "d_pm_per_V": {"d32": 1.05, "d33": -0.55, "d31": -0.33}, "refractive_indices_for_light_polarised": {"along a": 2.301, "along b": 1.972, "along c": 1.912}, "miller_ratio_pm_per_V": 0.019}, "ground_state": {"method": "r²SCAN+rVV10", "program": "dft", "energy_above_hull_meV_per_atom": 18, "magnetic_order": "none"}, "notes_on_the_results": {"notes": ["Miller's ratio is the powder's d over the cube of the mean linear susceptibility. The run bounds its own numerical error at 0.01 pm/V in an entry of d."]}, "run_times": {"this_property": ["r²SCAN DFPT Raman tensors and χ⁽²⁾ with their ground state (6 atoms, 4×4×4 k-mesh, further k-points of its own for the field's response): 53 s on 16 vCPUs (AMD EPYC)."]}}